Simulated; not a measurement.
{"material": "NbAl₃ on GaN(0001)", "family": "contacts to nitride semiconductors", "design": {"semiconductor": "GaN", "face": "(0001)", "contact": "NbAl3"}, "name": "NbAl₃ on GaN(0001)", "semiconductor": "GaN", "semiconductor_face": "(0001)", "contact": "NbAl3", "contact_structure": "D0₂₂", "contact_space_group": "I4/mmm", "spin": "none, so any magnetic order is left out", "terminating_element": null, "segregated_element": null, "method": "Periodic cells of alternating semiconductor and contact, each with two interfaces and its own orientation of the contact, which takes the strain. The learned potential PET-MAD chose each cell's endings and arrangement. Our DFT code then relaxed all but the semiconductor's middle in r²SCAN (PAW, 480 eV). A barrier joins r²SCAN's Fermi level to the bulk's HSE06 band edges through the electrostatic potential in that middle, with spin–orbit coupling in the valence edge. It is the named face's, and the interface energy is the mean of that face's and the opposite one's. The interface energy is against the bulk semiconductor and the strained contact, whose strain energy is the learned potential's, at the chemical potentials given, which are in the middle of any range that is left free, and against the pure element for any added atoms. That with no reservoir has each cell at the potentials that favour it least, of those that the two crystals allow. A relaxation has settled once its forces are under 0.12 eV/Å and the next step promises under 0.03 eV, or once they are under 0.35 eV/Å and two steps have gained under 0.03 eV.", "check_against_measurements": {"summary": "This method failed its comparison with measurements on such contacts. Against published electron barriers of 13 contacts on GaN and AlN, it was 1.16 eV off (root mean square), though studies of n-type and p-type layers differ by more than that among themselves. Within one study, the difference between two contacts was 1.00 eV off, which is worse than the 0.42 eV of predicting none. AlGaN₂, BN, most compounds and interface energies are unchecked. That comparison came before the search was made to favour stoichiometric faces, and a rerun of most of its cases was still worse than predicting none. The calculated gaps of GaN and AlN are 3.15 and 5.61 eV, against a measured 3.43 (Liu et al., MRS Proceedings) and 6.02 (Physical Review B 82, 075208, 2010). So these values are this method's, and aren't known to be a real contact's.", "properties": {}}, "notes": ["on this polar face the barrier is rough, as the potential's slope in the semiconductor's middle is followed in a straight line to the face", "every interface is clean and at 0 K; the search lets the outer 3 to 4 Å of each crystal mix, which for a reactive metal can take up most or all of the contact, as that may be only 11 Å thick", "the search is short and can miss the lowest arrangement, and the barriers have no image lowering or band bending", "the k-mesh is shifted to leave out the zone's centre, so states at a band's very edge aren't sampled; a negative barrier means that the Fermi level lies in the band, and its size is rough", "VASP supplied the band edges' small steps from the k-mesh to the true extrema, and the spin–orbit shift", "in choosing the cells, any more or less N than a stoichiometric face has was priced at whichever end of the semiconductor's range of chemical potentials favours it least", "the search could add or remove outer atoms, so the element that meets the contact needn't be the one that usually ends this face"], "caution": "Some of these results are doubtful; see the notes after them.", "electron_barrier_eV": 0.53, "hole_barrier_eV": 2.62, "hse06_band_gap_eV": 3.15, "interface_energy_J_per_m2": -0.49, "interface_energy_with_no_reservoir_J_per_m2": 0.51, "values_are": "means over the cells", "cells_without_a_result": 0, "barrier_standard_error_eV": 0.27, "barrier_standard_error_is": "from the 0.27 eV by which such a contact's cells usually scatter", "chemical_potentials_against_the_elements_eV": {"Ga": -0.65, "N": -0.65, "Nb": -0.96, "Al": -0.32}, "cells": [{"contact_face": "(001)", "contact_strains_percent": [1.8, -2.0], "area_angstrom2": 44.0, "formula": "Al32Ga39N45Nb9", "electron_barrier_eV": 0.53, "hole_barrier_eV": 2.62, "interface_energy_J_per_m2": -0.49, "rough_electron_barrier_at_the_opposite_face_eV": 0.1, "k_mesh": [6, 4, 1], "largest_force_eV_per_angstrom": 0.091, "relaxation_settled": true, "thickest_mixed_layer_angstrom": 0.7, "contact_atoms": 41, "contact_atoms_over_3.6_angstrom_from_the_semiconductors": 24, "structure_from_the_learned_potential": {"lattice_angstrom": [[0.0, 5.523, 0.0], [-7.971, -2.761, 0.0], [1.232, 1.563, 36.188]], "species": ["Al", "Al", "Al", "Nb", "Nb", "Nb", "Al", "Al", "Al", "Al", "Al", "N", "N", "N", "N", "N", "Ga", "Ga", "Ga", "Ga", "Al", "N", "N", "N", "N", "N", "Ga", "Ga", "Ga", "Ga", "Ga", "N", "N", "N", "N", "N", "Ga", "Ga", "Ga", "Ga", "Ga", "N", "N", "N", "N", "N", "Ga", "Ga", "Ga", "Ga", "Ga", "N", "N", "N", "N", "N", "Ga", "Ga", "Ga", "Ga", "Ga", "N", "N", "N", "N", "N", "Ga", "Ga", "Ga", "Ga", "Ga", "N", "N", "N", "N", "N", "Ga", "Ga", "Ga", "Ga", "Ga", "N", "N", "Ga", "N", "Ga", "Ga", "N", "Ga", "Ga", "N", "Al", "N", "N", "Al", "N", "N", "Al", "N", "Al", "Al", "Nb", "Al", "Nb", "Nb", "Al", "Al", "Al", "Al", "Al", "Al", "Al", "Al", "Al", "Al", "Al", "Nb", "Nb", "Nb", "Al", "Al", "Al", "Al", "Al", "Al"], "cartesian_positions_angstrom": [[-5.092, -1.419, -14.651], [-7.678, 1.474, -14.644], [-2.403, 1.418, -14.63], [-7.738, -1.265, -14.636], [-5.035, 1.318, -14.622], [-2.395, 4.177, -14.544], [-6.386, -0.02, -12.624], [-0.51, 0.061, -12.559], [-4.276, 2.774, -12.548], [-1.289, 2.787, -12.552], [-3.511, 0.051, -12.552], [-0.046, -0.015, -10.727], [-6.379, -0.015, -10.73], [-4.683, 2.762, -10.693], [-1.605, 2.732, -10.665], [-3.213, 0.064, -10.66], [-6.36, 1.853, -10.117], [-7.961, -0.934, -10.019], [-1.629, 4.589, -10.012], [-4.784, -0.918, -10.014], [-3.158, 1.84, -10.0], [-6.371, 1.846, -8.159], [-3.18, 1.843, -8.131], [-7.964, -0.924, -8.097], [-4.784, -0.918, -8.092], [-1.598, 4.6, -8.09], [-4.78, 2.756, -7.461], [-7.959, 2.755, -7.457], [-6.375, 0.014, -7.455], [-1.595, 2.756, -7.443], [-3.189, 0.01, -7.442], [-6.376, 0.005, -5.517], [-3.187, 0.002, -5.508], [-4.782, 2.76, -5.52], [0.005, -0.002, -5.518], [-1.594, 2.76, -5.508], [0.003, 1.841, -4.863], [-4.783, -0.92, -4.864], [-6.374, 1.842, -4.86], [-1.591, 4.603, -4.862], [-3.189, 1.842, -4.859], [0.0, 1.841, -2.917], [-4.783, -0.92, -2.917], [-6.377, 1.841, -2.917], [-1.594, 4.602, -2.917], [-3.188, 1.841, -2.917], [-6.377, 0.0, -2.277], [-3.188, 0.0, -2.277], [-4.783, 2.761, -2.277], [0.0, 0.0, -2.277], [-1.594, 2.761, -2.277], [-6.377, 0.0, -0.32], [-3.188, 0.0, -0.32], [-4.783, 2.761, -0.32], [0.0, 0.0, -0.32], [-1.594, 2.761, -0.32], [0.0, 1.841, 0.32], [-4.783, -0.92, 0.32], [-6.377, 1.841, 0.32], [-1.594, 4.602, 0.32], [-3.188, 1.841, 0.32], [0.0, 1.841, 2.277], [-4.783, -0.92, 2.277], [-6.377, 1.841, 2.277], [-1.594, 4.602, 2.277], [-3.188, 1.841, 2.277], [-6.377, 0.0, 2.917], [-3.188, 0.0, 2.917], [-4.783, 2.761, 2.917], [0.0, 0.0, 2.917], [-1.594, 2.761, 2.917], [-6.376, 0.006, 4.889], [-3.194, -0.004, 4.884], [-4.791, 2.759, 4.885], [0.009, -0.003, 4.885], [-1.591, 2.755, 4.882], [0.008, 1.837, 5.495], [-4.791, -0.926, 5.5], [-6.375, 1.84, 5.523], [-1.59, 4.603, 5.482], [-3.193, 1.843, 5.483], [-4.805, -0.932, 7.482], [-1.591, 4.607, 7.445], [-4.762, 2.762, 8.117], [0.016, 1.833, 7.472], [-6.383, -0.008, 8.115], [-3.199, -0.0, 8.031], [-3.196, 1.846, 7.448], [-1.589, 2.76, 8.033], [-0.018, 0.002, 8.105], [-6.373, 1.839, 7.536], [-3.084, 1.767, 10.619], [-3.22, -0.018, 9.971], [-1.574, 2.743, 9.977], [-6.386, 1.856, 10.682], [-0.034, -0.009, 10.128], [-4.745, 2.748, 10.181], [-1.689, 4.544, 10.596], [-6.39, -0.007, 10.204], [-0.046, 1.829, 10.683], [-4.765, -0.916, 10.674], [-3.882, 2.974, 12.994], [-3.792, 0.229, 13.015], [-6.472, 0.165, 12.955], [-1.125, 0.24, 13.048], [-1.193, 3.019, 12.972], [-6.491, 2.922, 13.196], [-5.14, 1.561, 15.131], [-2.494, 4.379, 15.115], [-7.816, -1.154, 15.139], [-5.144, -1.168, 15.132], [-2.491, 1.623, 15.118], [-7.82, 1.566, 15.138], [-6.483, 0.216, 17.286], [-3.822, 2.968, 17.281], [-1.17, 0.217, 17.298], [-1.168, 2.978, 17.303], [-6.48, 2.977, 17.292], [-3.822, 0.204, 17.294], [-7.811, 1.629, 19.435], [-5.153, -1.171, 19.422], [-2.493, 1.564, 19.438], [-7.808, -1.136, 19.438], [-5.151, 1.592, 19.408], [-2.496, 4.324, 19.441]]}, "structure_relaxed_in_r2scan": {"lattice_angstrom": [[0.0, 5.523, 0.0], [-7.971, -2.761, 0.0], [1.156, 1.578, 36.254]], "species": ["Al", "Al", "Al", "Nb", "Nb", "Nb", "Al", "Al", "Al", "Al", "Al", "N", "N", "N", "N", "N", "Ga", "Ga", "Ga", "Ga", "Al", "N", "N", "N", "N", "N", "Ga", "Ga", "Ga", "Ga", "Ga", "N", "N", "N", "N", "N", "Ga", "Ga", "Ga", "Ga", "Ga", "N", "N", "N", "N", "N", "Ga", "Ga", "Ga", "Ga", "Ga", "N", "N", "N", "N", "N", "Ga", "Ga", "Ga", "Ga", "Ga", "N", "N", "N", "N", "N", "Ga", "Ga", "Ga", "Ga", "Ga", "N", "N", "N", "N", "N", "Ga", "Ga", "Ga", "Ga", "Ga", "N", "N", "Ga", "N", "Ga", "Ga", "N", "Ga", "Ga", "N", "Al", "N", "N", "Al", "N", "N", "Al", "N", "Al", "Al", "Nb", "Al", "Nb", "Nb", "Al", "Al", "Al", "Al", "Al", "Al", "Al", "Al", "Al", "Al", "Al", "Nb", "Nb", "Nb", "Al", "Al", "Al", "Al", "Al", "Al"], "cartesian_positions_angstrom": [[-5.087, -1.404, -14.669], [-7.686, 1.462, -14.67], [-2.408, 1.416, -14.597], [-7.741, -1.272, -14.608], [-5.044, 1.338, -14.602], [-2.396, 4.18, -14.524], [-6.374, -0.026, -12.61], [-0.473, 0.068, -12.559], [-4.329, 2.772, -12.544], [-1.316, 2.794, -12.542], [-3.507, 0.031, -12.537], [-0.049, -0.021, -10.71], [-6.386, -0.015, -10.703], [-4.692, 2.769, -10.671], [-1.604, 2.729, -10.648], [-3.223, 0.063, -10.639], [-6.363, 1.851, -10.12], [-7.967, -0.937, -10.024], [-1.636, 4.587, -10.025], [-4.789, -0.913, -10.015], [-3.165, 1.842, -10.012], [-6.376, 1.846, -8.143], [-3.184, 1.844, -8.125], [-7.968, -0.926, -8.084], [-4.79, -0.918, -8.077], [-1.603, 4.6, -8.083], [-4.784, 2.756, -7.467], [-7.965, 2.753, -7.462], [-6.381, 0.012, -7.46], [-1.598, 2.757, -7.451], [-3.192, 0.009, -7.451], [-6.379, 0.005, -5.51], [-3.189, 0.003, -5.505], [-4.784, 2.759, -5.515], [0.002, -0.003, -5.512], [-1.596, 2.76, -5.505], [0.0, 1.84, -4.869], [-4.785, -0.921, -4.87], [-6.377, 1.842, -4.864], [-1.594, 4.602, -4.868], [-3.191, 1.842, -4.864], [0.0, 1.841, -2.917], [-4.783, -0.92, -2.917], [-6.377, 1.841, -2.917], [-1.594, 4.602, -2.917], [-3.188, 1.841, -2.917], [-6.377, 0.0, -2.277], [-3.188, 0.0, -2.277], [-4.783, 2.761, -2.277], [0.0, 0.0, -2.277], [-1.594, 2.761, -2.277], [-6.377, 0.0, -0.32], [-3.188, 0.0, -0.32], [-4.783, 2.761, -0.32], [0.0, 0.0, -0.32], [-1.594, 2.761, -0.32], [0.0, 1.841, 0.32], [-4.783, -0.92, 0.32], [-6.377, 1.841, 0.32], [-1.594, 4.602, 0.32], [-3.188, 1.841, 0.32], [0.0, 1.841, 2.277], [-4.783, -0.92, 2.277], [-6.377, 1.841, 2.277], [-1.594, 4.602, 2.277], [-3.188, 1.841, 2.277], [-6.377, 0.0, 2.917], [-3.188, 0.0, 2.917], [-4.783, 2.761, 2.917], [0.0, 0.0, 2.917], [-1.594, 2.761, 2.917], [-6.361, 0.002, 4.869], [-3.183, -0.003, 4.871], [-4.773, 2.762, 4.869], [0.021, -0.003, 4.871], [-1.581, 2.758, 4.865], [0.02, 1.841, 5.499], [-4.777, -0.926, 5.516], [-6.354, 1.836, 5.52], [-1.579, 4.602, 5.493], [-3.178, 1.843, 5.499], [-4.775, -0.933, 7.481], [-1.567, 4.605, 7.436], [-4.732, 2.755, 8.138], [0.035, 1.841, 7.448], [-6.363, -0.009, 8.133], [-3.166, -0.002, 8.072], [-3.164, 1.843, 7.448], [-1.561, 2.762, 8.071], [0.03, -0.002, 8.083], [-6.33, 1.829, 7.49], [-3.04, 1.767, 10.678], [-3.167, -0.024, 10.004], [-1.537, 2.747, 10.003], [-6.335, 1.847, 10.677], [0.057, -0.021, 10.022], [-4.699, 2.743, 10.157], [-1.574, 4.58, 10.629], [-6.36, -0.022, 10.16], [-0.016, 1.781, 10.688], [-4.733, -0.915, 10.679], [-3.994, 2.971, 13.064], [-3.896, 0.215, 13.115], [-6.556, 0.182, 13.028], [-1.245, 0.278, 13.146], [-1.294, 3.05, 13.019], [-6.605, 2.945, 13.209], [-5.24, 1.597, 15.201], [-2.586, 4.378, 15.19], [-7.904, -1.135, 15.207], [-5.24, -1.158, 15.199], [-2.585, 1.625, 15.19], [-7.909, 1.602, 15.199], [-6.567, 0.232, 17.331], [-3.908, 2.986, 17.328], [-1.255, 0.231, 17.339], [-1.252, 2.993, 17.38], [-6.57, 2.994, 17.362], [-3.91, 0.225, 17.37], [-7.897, 1.633, 19.498], [-5.234, -1.15, 19.493], [-2.57, 1.591, 19.501], [-7.886, -1.12, 19.492], [-5.234, 1.611, 19.479], [-2.582, 4.34, 19.497]]}}], "notes_on_the_results": {"notes": ["in cell 1 the two interfaces together hold much more N than the semiconductor's formula gives, as the search could add and remove atoms; a real contact with less N to draw on could have another barrier", "a negative interface energy may mean that the two crystals gain by reacting, or may come from where a free chemical potential was put in its range. The barrier is that of the arrangements found, and another search could give a different one", "the search could add or remove atoms at the chemical potentials given, as if from a reservoir, and the interface energy includes what that gained; had the two crystals been their only source, with pure elements left over, the same cells would give 0.51 J/m², or less if those elements reacted in turn"]}, "run_times": ["structure search with the learned potential PET-MAD (125 atoms): 708 s on 16 vCPUs (AMD EPYC).", "r²SCAN relaxation in our DFT code (125 atoms): 213 s on 16 vCPUs (AMD EPYC).", "r²SCAN single point in our DFT code (125 atoms): 588 s on 16 vCPUs (AMD EPYC)."]}